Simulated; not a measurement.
{"formula": "HoN", "space_group": "Fm-3m", "property": "the gap and the moments in a hybrid functional", "method": {"name": "a hybrid functional, starting from the crystal as relaxed in r²SCAN", "program": "dft", "settings": {"hybrid": "r2SCAN0"}, "run_in": "r²SCAN0", "as_run": ["The DFT code calculated the crystal as relaxed in r²SCAN, with no atom moved, in r²SCAN0, which has 25% exact exchange at every range, with the rest of exchange and correlation from r²SCAN."], "in_general": "Bands and any moments are made self-consistent in the hybrid from the ground state's magnetic order, with atoms held and without spin–orbit coupling. The less a crystal screens, the more exact exchange it needs. In our tests against 125 nonmagnetic solids' measured gaps, HSE06 was mostly nearer where PBE0 gave under 5 eV, which averaged 0.5 too wide. PBE0 was nearer above. Beyond 6.5 eV both fell short. The DFT code gives the levels and the moments, and our own scripts find the band edges among them.", "caveats": ["The 4f electrons of Ho are held in the core, so these bands lack their levels, some of which may really lie inside a gap.", "Our PAW files hold the 4f electrons of Ho in the core, as those of a trivalent ion, so its 4f moments and levels are left out unless a method treats that shell by name."]}, "notes": ["The DFT code calculated the crystal as relaxed in r²SCAN, with no atom moved, in r²SCAN0, which has 25% exact exchange at every range, with the rest of exchange and correlation from r²SCAN.", "The 4f electrons of Ho are held in the core, so these bands lack their levels, some of which may really lie inside a gap."], "structure": {"cell": {"a": 4.85}, "sites": [["Ho", "4a", 0, 0, 0], ["N", "4b", 0.5, 0.5, 0.5]], "relaxed_in": "r²SCAN", "starting_structure": "a measured one from the Crystallography Open Database"}, "values": {"band_gap_by_r²SCAN0_in_eV": 1.81}, "notes_on_the_results": {"notes": ["Band gap (r²SCAN0): 1.81 eV, indirect, from Γ to X. The least direct gap is 2.29 eV, at X. r²SCAN's own gap is 0.41 eV, and its least direct gap is 0.81 eV."]}, "run_times": {"this_calculation": ["r²SCAN0 single point (2 atoms, 8×8×8 k-mesh): 7 s on 16 vCPUs (Intel Xeon)."]}}